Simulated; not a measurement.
{"formula": "BaCeAcN3", "space_group": "P2_1/m", "property": "spin–orbit splittings at the band edges", "method": {"name": "r²SCAN with spin–orbit coupling", "program": "dft", "known_error": "In our tests on 11 semiconductors with no atom heavier than tellurium, r²SCAN's split-off energies were typically 5% under the measured ones (in Carrier and Wei, arXiv:cond-mat/0403409), while its gaps are usually too narrow, and its spin splittings have had only one test against measurement (Sakano et al., arXiv:1205.3005)."}, "notes": ["The bands, and so the gap, were made self-consistent with spin–orbit coupling, with no atom moved.", "The crystal has an inversion, which with time reversal keeps every level twofold, so no band's spins are split.", "Coordinates of k are in the reciprocal axes of the conventional cell."], "structure": {"cell": {"a": 6.534, "b": 3.896, "c": 9.639, "beta": 102.26}, "sites": [["Ba", "2e", 0.1479, 0.25, 0.1884], ["Ce", "2e", 0.368, 0.25, 0.8502], ["Ac", "2e", 0.7381, 0.25, 0.4581], ["N", "2e", 0.0687, 0.25, 0.6681], ["N", "2e", 0.5385, 0.25, 0.6653], ["N", "2e", 0.6951, 0.25, 0.0336]], "relaxed_in": "r²SCAN", "starting_structure": "a calculated one from the Alexandria database"}, "values": {"r²SCAN_gap_without_the_coupling_eV": 1.01, "r²SCAN_gap_with_the_coupling_eV": 0.93, "valence_top_at": "Γ", "conduction_bottom_at": "near k = (0.02, 0, −0.29)", "valence_spin_splitting_meV": 0, "valence_spin_splitting_coefficient_α_eV_Å": 0, "conduction_spin_splitting_meV": 0, "conduction_spin_splitting_coefficient_α_eV_Å": 0}, "ground_state": {"method": "r²SCAN", "program": "dft", "energy_above_hull_meV_per_atom": 21, "magnetic_order": "none"}, "notes_on_the_results": {"notes": ["Without the coupling, neither edge is a threefold level that lies clear of the other bands, so no split-off energy is given.", "The remaining notes are on the crystal's structure and ground state.", "At its size, the gap in r²SCAN is typically 20 to 40% too narrow, by our tests, and can be under half the real one."]}, "run_times": {"this_property": ["r²SCAN+SOC single point with band energies (12 atoms, 36 k-points, with a search for the band edges over many further k-points): 5.3 min on 16 vCPUs (Intel Xeon)."]}}